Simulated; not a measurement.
{"material": "amorphous SiO₂/largely crystalline HfO₂ with an oxide layer of 50% In and 50% Li", "family": "dipole layers between amorphous silica and largely crystalline hafnia", "design": {"dopant": "Li", "codopant": "In", "share": 50}, "added_cations_1e14_per_cm2": {"In": 3.63, "Li": 3.63}, "method": "Learned potentials made this structure. NEP89 quenched the two films, and PET-MAD relaxed them, and then, with every mass set to 25 u, melted the middle of the stack at 5000 K, held it at 3200 K for 4.5 ps, cooled it to 1400 K in 9 ps and then to 100 K, and relaxed it. r²SCAN at 500 eV (PAW, Γ point, dipole correction) then relaxed it for up to 12 steps, towards 0.12 eV/Å. Atoms tagged 0 stayed where the potentials put them, and those tagged 2 moved as one body. The undoped stacks' and crystalline oxides' values were calculated beforehand in the DFT code, with the same PAW files. A threshold shift is the vacuum step of a blank, which is the same stack with a layer of HfO₂, less this stack's.", "check_against_measurements": "This method missed its check: for six elements, differences between mean shifts were 0.32 V off, where 0.25 was allowed and predicting no change gives 0.44. That supports a large change's direction, and not its size. The other quantities are unchecked. No measured shift was compared for In. No measured shift was compared for Li.", "limits": "There is no silicon channel, gate metal or fixed charge, and the layer was put at the interface by hand. The potentials have no explicit long-range electrostatics. PET-MAD's energies favour large dipoles more than r²SCAN's do, so it probably exaggerates differences between layers. The slab's free faces can set its gap. The melt's height is fixed by an assumed volume for each oxide, which the added thickness mostly repeats.", "note": "This is one small glass. Its step scatters from glass to glass by 0.6 to 1.2 V, depending on the layer, so only the mean of many is a prediction. A state's shares are as the DFT code divides it among the atoms, and another division would give other shares.", "zero_of_the_shifts": "The blank only adds HfO₂ to HfO₂, which should shift nothing, yet its vacuum step lies 0.26 ± 0.05 V from that of the stack with no layer, for an unknown cause. So the zero of these shifts is unsure by about that much, and those from the blank were mostly more negative than the measured ones.", "threshold_shift_of_all_cells_V": {"mean": -0.662, "standard_error": 0.074, "cells": 127, "mean_from_the_stack_with_no_layer": -0.394}, "r2SCAN": {"vacuum_step_hafnia_less_silica_eV": -1.093, "slab_gap_eV": 3.714, "highest_filled_state_shares": {"O": 0.94, "Si": 0.0, "Hf": 0.04, "In": 0.0, "Li": 0.01}, "lowest_empty_state_shares": {"O": 0.56, "Si": 0.03, "Hf": 0.08, "In": 0.32, "Li": 0.02}, "threshold_shift_V": 0.359, "largest_force_left_eV_per_angstrom": 0.054, "dopants": {"In": {"effective_coordination_number": 4.66, "oxygen_bond_angstrom": 2.126, "share_of_its_oxygens_on_Si": 0.38, "share_of_its_oxygens_on_Hf": 0.69}, "Li": {"effective_coordination_number": 3.34, "oxygen_bond_angstrom": 1.966, "share_of_its_oxygens_on_Si": 0.33, "share_of_its_oxygens_on_Hf": 0.73}}, "Si_O_Si_bridges": 43, "oxygens_on_one_Si": 10, "O_O_bonds": 0}, "structure_from_the_learned_potentials": {"cell_angstrom": [10.5, 10.5, 28.0], "elements": "O O Si O O O O O O O Si O O O Si Si O O Si Si O O Si Si O O Si O Si Si O Si Si Si Si Si O Si Si O Si O Si O O O O O Si O O O O O O Si O O O O O O O Si O O Si O O O O O O Hf Hf Hf O O O Hf O O O O O Hf O O O Hf Hf Hf O O O Hf O O O O O Hf O O O O O O O Hf O O O O Hf O Hf O O Hf Hf O O O Hf O O O O O Hf O Hf Hf Hf Hf O Hf O O O Hf O Hf O O O O In O O O Li In Li Li In In Li O", "tags": "1010001011010010111101101000001110001111111110101111000010000010000101112211222121112211111212222121121221212212111112122111222222211112111222211111111111111111", "positions_angstrom": [[8.555, 8.944, 9.929], [10.096, 2.97, 6.022], [1.304, 9.748, 11.278], [10.276, 7.886, 8.145], [8.275, 9.634, 7.502], [0.673, 5.413, 7.263], [8.219, 4.788, 10.39], [6.567, 9.819, 5.357], [1.173, 6.331, 9.726], [1.639, 0.525, 12.199], [7.968, 6.648, 6.371], [8.085, 4.655, 15.238], [10.433, 0.871, 7.566], [6.603, 4.826, 8.363], [6.566, 7.161, 11.964], [10.237, 1.318, 6.012], [4.56, 3.744, 13.166], [8.391, 2.534, 13.214], [7.819, 1.7, 11.936], [2.307, 5.518, 10.546], [8.426, 7.992, 5.515], [3.741, 2.326, 11.104], [5.046, 3.054, 11.807], [3.906, 7.888, 7.921], [3.612, 6.401, 10.847], [9.047, 0.356, 5.387], [1.273, 0.52, 8.397], [5.052, 3.951, 6.541], [8.095, 9.594, 5.889], [8.754, 8.41, 8.453], [5.654, 4.115, 10.725], [3.902, 7.988, 10.937], [3.146, 2.686, 9.64], [2.573, 0.771, 5.857], [4.541, 2.48, 6.992], [5.128, 10.182, 6.022], [2.578, 8.735, 11.499], [0.336, 9.279, 15.55], [8.792, 9.205, 11.504], [7.879, 8.083, 12.222], [6.683, 5.089, 9.96], [5.157, 8.115, 12.026], [0.442, 4.274, 12.425], [2.699, 4.24, 9.671], [0.99, 3.143, 13.402], [2.347, 10.496, 7.293], [1.89, 1.764, 17.74], [4.578, 6.407, 7.772], [9.218, 3.578, 10.004], [0.02, 3.77, 10.949], [6.462, 6.626, 10.424], [8.463, 2.229, 10.512], [7.896, 7.128, 7.94], [5.435, 1.147, 6.704], [3.135, 2.264, 6.196], [9.962, 4.317, 6.984], [8.22, 0.133, 11.994], [4.354, 2.448, 8.599], [2.32, 7.533, 7.682], [6.473, 6.124, 6.014], [8.878, 5.3, 6.261], [1.109, 0.936, 5.177], [4.169, 8.495, 9.418], [0.96, 6.769, 8.157], [9.624, 3.639, 8.431], [4.681, 8.892, 6.907], [5.628, 5.337, 7.164], [1.859, 1.858, 9.129], [3.78, 10.468, 5.098], [10.392, 9.083, 11.787], [0.321, 0.202, 14.768], [1.096, 10.015, 9.666], [5.703, 5.682, 20.891], [6.958, 2.18, 22.473], [8.101, 4.309, 17.478], [1.724, 1.358, 13.984], [8.426, 5.684, 21.078], [5.704, 2.18, 20.891], [5.666, 0.431, 22.848], [2.957, 7.203, 16.486], [5.664, 7.436, 22.847], [1.865, 8.856, 15.841], [9.808, 8.11, 14.949], [4.411, 1.937, 17.202], [0.411, 3.932, 22.839], [9.542, 7.432, 21.366], [1.688, 6.098, 15.282], [9.779, 7.447, 19.316], [4.362, 8.982, 17.054], [3.28, 0.206, 16.977], [5.858, 2.17, 18.652], [6.96, 9.178, 22.473], [6.862, 0.5, 18.788], [3.178, 2.183, 21.087], [5.706, 9.177, 20.889], [9.54, 3.932, 21.365], [0.412, 0.431, 22.84], [4.809, 7.422, 19.265], [8.428, 9.181, 21.079], [4.313, 3.776, 19.196], [9.678, 5.703, 17.105], [4.29, 7.435, 21.377], [9.995, 9.466, 16.969], [8.107, 7.43, 22.896], [2.852, 3.932, 22.899], [1.594, 7.229, 18.061], [5.664, 3.934, 22.848], [2.103, 9.904, 18.452], [8.105, 3.932, 22.891], [1.703, 9.181, 22.473], [9.526, 4.036, 19.195], [0.41, 7.432, 22.84], [4.244, 6.528, 14.865], [7.829, 0.224, 15.592], [5.368, 5.533, 18.731], [4.368, 0.432, 19.235], [0.121, 2.384, 18.518], [0.454, 5.676, 20.883], [6.832, 4.029, 19.038], [1.704, 5.68, 22.471], [6.959, 5.682, 22.472], [7.278, 8.668, 17.727], [6.628, 7.995, 14.851], [9.518, 2.654, 16.914], [9.541, 0.433, 21.367], [3.176, 9.184, 21.087], [2.851, 0.432, 22.902], [3.176, 5.684, 21.085], [0.45, 2.18, 20.885], [8.107, 0.43, 22.894], [4.292, 0.433, 21.378], [9.948, 0.487, 19.175], [7.97, 8.865, 15.913], [0.411, 9.102, 18.763], [5.673, 9.271, 18.725], [4.292, 3.934, 21.376], [1.452, 4.103, 18.435], [3.063, 3.498, 17.344], [3.796, 5.496, 17.348], [0.453, 9.177, 20.885], [8.424, 2.181, 21.079], [1.705, 2.181, 22.471], [2.85, 7.432, 22.9], [0.355, 5.794, 18.725], [9.89, 5.249, 13.143], [6.616, 5.784, 17.18], [1.83, 5.16, 12.095], [3.164, 0.583, 15.036], [3.081, 4.866, 14.108], [6.623, 5.907, 12.962], [6.2, 1.903, 11.979], [6.908, 2.759, 16.886], [8.428, 0.191, 17.948], [10.096, 5.934, 15.083], [4.945, 8.295, 14.075], [2.526, 1.003, 19.416], [8.129, 2.21, 15.258], [6.314, 5.95, 15.064], [8.092, 4.584, 13.203], [2.637, 3.352, 15.443]]}, "structure_after_r2SCAN": {"cell_angstrom": [10.5, 10.5, 28.0], "elements": "O O Si O O O O O O O Si O O O Si Si O O Si Si O O Si Si O O Si O Si Si O Si Si Si Si Si O Si Si O Si O Si O O O O O Si O O O O O O Si O O O O O O O Si O O Si O O O O O O Hf Hf Hf O O O Hf O O O O O Hf O O O Hf Hf Hf O O O Hf O O O O O Hf O O O O O O O Hf O O O O Hf O Hf O O Hf Hf O O O Hf O O O O O Hf O Hf Hf Hf Hf O Hf O O O Hf O Hf O O O O In O O O Li In Li Li In In Li O", "tags": "1010001011010010111101101000001110001111111110101111000010000010000101112211222121112211111212222121121221212212111112122111222222211112111222211111111111111111", "positions_angstrom": [[8.533, 8.932, 9.917], [10.096, 2.97, 6.022], [1.271, 9.747, 11.247], [10.276, 7.886, 8.145], [8.275, 9.634, 7.502], [0.673, 5.413, 7.263], [8.163, 4.684, 10.42], [6.567, 9.819, 5.357], [1.13, 6.327, 9.728], [1.58, 0.568, 12.096], [7.968, 6.648, 6.371], [7.921, 4.472, 15.011], [10.433, 0.871, 7.566], [6.603, 4.826, 8.363], [6.53, 7.145, 11.91], [10.237, 1.318, 6.012], [4.618, 3.698, 13.164], [8.292, 2.499, 12.994], [7.719, 1.618, 11.762], [2.268, 5.483, 10.504], [8.426, 7.992, 5.515], [3.643, 2.396, 11.096], [5.01, 3.03, 11.758], [3.906, 7.888, 7.921], [3.54, 6.389, 10.87], [9.047, 0.356, 5.387], [1.273, 0.52, 8.397], [5.052, 3.951, 6.541], [8.095, 9.594, 5.889], [8.754, 8.41, 8.453], [5.586, 4.113, 10.684], [3.853, 7.974, 10.932], [3.117, 2.711, 9.6], [2.573, 0.771, 5.857], [4.541, 2.48, 6.992], [5.128, 10.182, 6.022], [2.542, 8.736, 11.496], [0.197, 9.122, 15.281], [8.769, 9.16, 11.488], [7.864, 8.029, 12.19], [6.654, 5.074, 9.96], [5.126, 8.092, 11.984], [0.326, 4.169, 12.313], [2.69, 4.271, 9.552], [0.739, 3.072, 13.373], [2.347, 10.496, 7.293], [1.724, 1.527, 17.462], [4.578, 6.407, 7.772], [9.14, 3.48, 9.953], [-0.034, 3.588, 10.86], [6.458, 6.63, 10.355], [8.354, 2.11, 10.326], [7.896, 7.128, 7.94], [5.435, 1.147, 6.704], [3.135, 2.264, 6.196], [9.962, 4.317, 6.984], [8.144, 0.074, 11.937], [4.354, 2.448, 8.599], [2.32, 7.533, 7.682], [6.473, 6.124, 6.014], [8.878, 5.3, 6.261], [1.109, 0.936, 5.177], [4.145, 8.482, 9.42], [0.96, 6.769, 8.157], [9.624, 3.639, 8.431], [4.681, 8.892, 6.907], [5.628, 5.337, 7.164], [1.844, 1.865, 9.106], [3.78, 10.468, 5.098], [10.368, 9.069, 11.767], [0.216, 0.095, 14.601], [1.083, 9.991, 9.634], [5.504, 5.45, 20.596], [6.759, 1.948, 22.177], [7.93, 4.12, 17.214], [1.633, 1.317, 13.925], [8.228, 5.452, 20.782], [5.505, 1.949, 20.595], [5.467, 0.2, 22.552], [2.805, 7.024, 16.272], [5.466, 7.205, 22.552], [1.702, 8.634, 15.573], [9.669, 7.982, 14.63], [4.26, 1.736, 16.932], [0.212, 3.701, 22.544], [9.344, 7.201, 21.07], [1.538, 5.875, 15.098], [9.59, 7.214, 19.024], [4.215, 8.755, 16.768], [3.141, -0.014, 16.755], [5.7, 1.964, 18.374], [6.761, 8.947, 22.177], [6.679, 0.292, 18.546], [2.98, 1.952, 20.792], [5.508, 8.946, 20.594], [9.342, 3.701, 21.069], [0.213, 0.2, 22.544], [4.618, 7.199, 18.96], [8.229, 8.95, 20.784], [4.127, 3.542, 18.91], [9.514, 5.507, 16.842], [4.092, 7.204, 21.082], [9.828, 9.257, 16.687], [7.909, 7.199, 22.6], [2.654, 3.701, 22.604], [1.433, 6.997, 17.82], [5.466, 3.703, 22.552], [1.913, 9.645, 18.169], [7.907, 3.701, 22.596], [1.504, 8.95, 22.177], [9.342, 3.807, 18.906], [0.212, 7.201, 22.544], [4.081, 6.403, 14.655], [7.665, 0.067, 15.31], [5.182, 5.312, 18.448], [4.17, 0.184, 18.918], [-0.048, 2.163, 18.232], [0.255, 5.445, 20.588], [6.651, 3.833, 18.776], [1.506, 5.448, 22.176], [6.761, 5.451, 22.177], [7.138, 8.503, 17.435], [6.458, 7.824, 14.628], [9.388, 2.462, 16.623], [9.342, 0.202, 21.071], [2.977, 8.953, 20.791], [2.653, 0.201, 22.606], [2.978, 5.452, 20.79], [0.252, 1.949, 20.59], [7.908, 0.199, 22.599], [4.093, 0.202, 21.083], [9.759, 0.267, 18.88], [7.833, 8.711, 15.615], [0.209, 8.875, 18.48], [5.524, 9.044, 18.44], [4.094, 3.703, 21.08], [1.275, 3.87, 18.161], [2.9, 3.268, 17.101], [3.631, 5.244, 17.052], [0.254, 8.946, 20.589], [8.225, 1.95, 20.783], [1.506, 1.95, 22.176], [2.652, 7.201, 22.605], [0.188, 5.573, 18.452], [9.773, 5.228, 12.886], [6.444, 5.598, 16.931], [1.774, 4.984, 12.004], [3.054, 0.344, 14.817], [2.96, 4.711, 13.955], [6.579, 5.813, 12.791], [6.101, 1.81, 11.81], [6.776, 2.541, 16.638], [8.228, 0.011, 17.649], [9.949, 5.807, 14.846], [4.762, 8.257, 14.011], [2.301, 0.732, 19.148], [8.004, 2.055, 14.996], [6.131, 5.765, 14.83], [7.999, 4.496, 12.97], [2.523, 3.068, 15.166]]}, "run_times": ["melt and quench of 2 cells with the learned potential PET-MAD, 64 runs (160 atoms): 4,083 to 8,524 s each on 4 vCPUs (AMD EPYC).", "r²SCAN relaxation, 127 runs (160 atoms): 105 to 904 s each on 16 vCPUs (AMD EPYC, Intel Xeon).", "HSE06 single point, 4 runs (160 atoms): 442 to 1,433 s each on 16 vCPUs (AMD EPYC, Intel Xeon)."]}